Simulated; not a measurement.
{"formula": "Ba4ErRu3O12", "space_group": "Cm", "property": "surface energy and band edges", "of": {"face": "(0 1 0)", "termination": "4 O, with Ba4ErRu3O4 at 1.38 Å beneath it as cut"}, "method": {"name": "r²SCAN on a slab", "program": "our DFT code"}, "notes": ["The cut parts a slightly buckled plane of atoms, and a face that ends in the whole plane can have very different values.", "The cut breaks 28.5 Ba–O (2.86 to 3.14 Å) and 4.1 Er–O (2.18 to 2.19 Å) bonds per nm², for the two new faces together.", "The slab is bare and stoichiometric. A learned potential (PET-OMat) chose its cut and starting positions, from which r²SCAN relaxed it, with its middle held.", "The remaining notes are on the crystal's structure and ground state.", "The crystal's structure is within 0.1 Å of space group C2/m.", "Er is calculated as trivalent, with its 4f electrons held in the core, so their moment and levels are left out. Its PAW file is pslibrary's, regenerated with an added f projector that was set by agreement with VASP.", "r²SCAN can choose the wrong magnetic order, or give one to a crystal that really has none."], "caution": "Some of these results are doubtful; see the notes after them.", "structure": {"cell": {"a": 10.201, "b": 5.865, "c": 10.196, "beta": 108.93}, "sites": [["Ba", "2a", 0, 0, 0], ["Ba", "2a", 0.1566, 0, 0.4639], ["Ba", "2a", 0.414, 0, 0.2439], ["Ba", "2a", 0.5737, 0, 0.7112], ["Er", "2a", 0.2865, 0, 0.8553], ["Ru", "2a", 0.6971, 0, 0.0945], ["Ru", "2a", 0.7857, 0, 0.3538], ["Ru", "2a", 0.876, 0, 0.6158], ["O", "2a", 0.0717, 0, 0.7168], ["O", "2a", 0.5009, 0, 0.9944], ["O", "2a", 0.6767, 0, 0.4904], ["O", "2a", 0.8966, 0, 0.2194], ["O", "4b", 0.1664, 0.2639, 0.2295], ["O", "4b", 0.2341, 0.2632, 0.9808], ["O", "4b", 0.339, 0.263, 0.7287], ["O", "4b", 0.4078, 0.2695, 0.4801]], "relaxed_in": "r²SCAN", "starting_structure": "a calculated one from the Materials Project", "slab": {"atoms": 120, "thickness_A": 17.6, "surface_cell": {"a": 10.2, "b": 10.2, "gamma": 71.1}}}, "values": {"surface_energy_J_per_m2": null, "ionisation_energy_eV": null, "electron_affinity_eV": null}, "ground_state": {"method": "r²SCAN", "program": "our DFT code", "energy_above_hull_meV_per_atom": 5, "magnetic_order_without_4f_moments": "antiferromagnetic", "kind_of_order_is_decided_in_this_method": false}, "notes_on_the_results": {"notes": ["The slab, or the cell that it's set against, may not have kept the crystal's state of spins and orbitals. So its figures are unreliable, and none is given as a value.", "The remaining notes are on the crystal's structure and ground state.", "The crystal's relaxation began in space group R-3m with 20 atoms in the primitive cell, and didn't keep that symmetry.", "The magnetic order is undecided, since the states that were compared may fill their orbitals differently.", "Without a U, the gap in r²SCAN of a compound with moments on an open d shell can be several times too narrow.", "The ground state leaves out spin–orbit coupling, which is strong on Ru, and can change or remove the moments, and with them the order and any gap."], "on_the_method": {"known_error": "None applies, since it gives no value."}}, "run_times": {"this_property": ["The learned potential PET-OMat, first guess at the structure, which DFT may not use (40 atoms): 19 s on 4 vCPUs (AMD EPYC).", "The learned potential PET-OMat, screening and relaxations of candidate slabs, 5 runs: from 8 s (at most 96 atoms) to 11 min (at most 200 atoms, 10 faces) on 16 vCPUs (Intel Xeon), summing to 20 min.", "Our DFT code, r²SCAN single point, 21 runs (spin-polarised): from 71 s (40 atoms, 54 k-points) to 32 min (200 atoms, 9 k-points, cell with vacuum) on 16 vCPUs (Intel Xeon), summing to 4.1 h.", "Our DFT code, r²SCAN relaxation in a fixed cell, 10 runs (spin-polarised, cell with vacuum): from 7.5 min (120 atoms, 9 k-points, 8 steps) to 30 min (160 atoms, 4 k-points, 15 steps) on 16 vCPUs, summing to 2.8 h.", "Our DFT code, r²SCAN relaxation in a fixed cell, 2 runs (240 atoms, 4 k-points, spin-polarised, cell with vacuum, 8 steps): 15 to 21 min each on 32 vCPUs (Intel Xeon).", "Our DFT code, r²SCAN single point with band energies, 6 runs (spin-polarised): from 35 s (40 atoms, 12 k-points, bands at 1 k-point) to 65 min (200 atoms, 9 k-points, bands at 14 k-points, cell with vacuum) on 16 vCPUs (Intel Xeon), summing to 2.3 h.", "Our DFT code, r²SCAN single point with band energies, 2 runs (240 atoms, 6 k-points, bands at 14 k-points, spin-polarised, cell with vacuum): 28 to 39 min each on 32 vCPUs (Intel Xeon).", "Our DFT code, HSE06 single point with band energies (40 atoms, 12 k-points, bands at 1 k-point, spin-polarised): 12 min on 32 vCPUs (Intel Xeon).", "Our DFT code, HSE06 single point, with its SCF unconverged, 2 runs (120 atoms, 4 k-points, spin-polarised, cell with vacuum): 63 to 70 min each on 32 vCPUs (Intel Xeon).", "Our DFT code, HSE06 single point, out of memory, 2 runs (120 atoms, 4 k-points, spin-polarised, cell with vacuum): 2.0 to 3.0 min each on 16 vCPUs (Intel Xeon).", "Our DFT code, HSE06 single point, unfinished, 2 runs (80 atoms, 4 k-points, spin-polarised, cell with vacuum): 5.0 h each on 32 vCPUs (Intel Xeon).", "Together these used 607 vCPU-hours.", "These runs were for 7 cuts of its faces together."]}}